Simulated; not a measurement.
{"subject": "Diffusion of F along the (21-31) twin boundary of Ru (hcp)", "series": ["Solutes and the host's own atoms diffusing along the (21-31) twin boundary of Ru (hcp), in which the moving element changes", "Diffusion of F along grain boundaries of Ru (hcp), in which the boundary changes", "Diffusion of F along the (21-31) twin boundary of metals, in which the host changes"], "method": "Plane-wave PAW r²SCAN, at a cutoff of 570 eV, with no spin–orbit coupling, zero-point energy, tunnelling or entropy. The periodic cell has 168 sites and one defect, 8.9 Å from its images. Its size is fixed, as are the atoms at its second boundary, 12.4 Å away. The perfect crystal's cell has 96 sites, and meshes that are about as dense. A learned potential proposed the defect's forms and the hops between them, some of several atoms at once, within about 4.5 Å of the boundary. An optimiser of ours then relaxed on r²SCAN's forces the forms that might be lowest, and the forms and saddles of the lowest routes, aiming at 0.03 eV/Å, on 4 k-points and with a Gaussian smearing of 0.25 eV. Those runs had no spin. It passed by those of the host's hops that the potential, corrected by the case's DFT results, put about 0.3 eV or more under their route's top. For some lesser hop it found only a path that stays under the route's top, and no saddle. Hops in which atoms pass from site to site in a ring round the cell were left out. Each relaxed hop was traced from end to end, in steps that move no atom by more than about 1 Å, so a short one may have no points but its ends and its top. No frequencies were calculated. Each energy is a single point on 25 k-points, with a search for lower electronic states, extrapolated from a smearing of 0.15 eV. There the program solves a few k-points and interpolates to the rest, and the search's trials take a coarser mesh. The other methods are such single points on r²SCAN's deciding structures, on 25 k-points, scaled to their own volume of Ru: PBEsol (510 eV, lengths × 0.9954) and RPBE (510 eV, lengths × 1.0116). Lengths, charges and moments are r²SCAN's. A route is a chain of hops that carries F on without end, at least partly along the named direction, and its migration barrier is its highest point over that defect's lowest form. A guest and its vacancy or extra atom travel together, within about half the cell's width, so routes on which they part are left out. Each activation energy counts from the lowest state in its own cell, so where the boundary binds the mover it can have a higher one than the crystal and still carry more. An activation energy adds the cost of forming that defect from the lowest state of F in the same cell, with the host's atoms taken from or given to the perfect crystal.", "known_errors": "In random cases without a gap, a second search, twice as hard and on another potential, changed the easiest direction's value by 0.03 eV on average (2% of the mean value), and by over 0.1 eV in 4 of 32, and the other direction's by 0.02 eV on average (1% of the mean value), and by over 0.1 eV in 3 of 32. In tests, mostly of metals' grain boundaries, a new search in a cell of about twice the area changed the easiest direction's value by 0.15 eV on average (8% of the mean value), and by over 0.1 eV in 7 of 12, and the other direction's by 0.13 eV on average (6% of the mean value), and by over 0.1 eV in 3 of 11. One ordered boundary or interface at 0 K isn't a real one, which is more disordered and has many routes.", "lab_check": "This sort missed its lab check, of activation energies in metals. Differences between guests in one metal were off by 0.41 eV, or 148% of their measured size. Differences between metals' self-diffusion were off by 0.50 eV, or 54% of their measured size. Most guests' measurements are of the triple product, which includes segregation, and were compared with the route's top over the guest in the perfect crystal. The median of three of our higher-energy boundaries stood for a polycrystal. Each was taken in its easiest direction, though a real polycrystal needs the harder ones too.", "clean_boundary": {"method": "r²SCAN", "crystal": "hcp", "disorientation_deg": 31.92, "energy_J_m2": 1.965, "excess_volume_A": 0.3, "work_of_separation_J_m2": 5.08, "roomiest_hole_radius_A": 2.09, "roomiest_hole_radius_in_the_bulk_A": 1.89, "repeat_in_coincidence_cells": 1, "found_by": "A search of 1,665 trials on interatomic potentials, ranked by the learned PET-MAD, varied the grains' slide, the boundary's number of atoms and its repeat, at the crystal's composition. r²SCAN relaxed the lowest candidates, and this is the lowest of those that ended soundly, or the simplest that ties with it."}, "doubts": ["Some of these results are doubtful; see the notes after them."], "in_the_perfect_crystal": [{"defect": "F on a site", "searched": {"PET-MAD": {"starts": 5, "forms": 1}, "r²SCAN": {"forms": 1}}, "forms": [{"form": "A", "F": {"neighbours_A": {"Ru": [2.14, 2.15, 2.15]}, "next_atom_beyond_those_A": 2.85, "Voronoi_volume_A3": 13.5, "from_the_nearest_Ru_site_A": 0.73, "Bader_charge_e": -0.68}, "over_the_lowest_form_eV": {"r²SCAN": 0.0}}], "lowest_form_over_the_lowest_state_of_F_here_eV": {"r²SCAN": 0.0, "PBEsol": 0.0, "RPBE": 0.0}}, {"defect": "F in place of Ru, with one Ru vacancy", "not_calculated": "The learned potential put this defect's forms, and any routes that it found, over 1 eV above another's."}, {"defect": "F as an interstitial", "searched": {"PET-MAD": {"starts": 23, "forms": 2, "paths": 28}, "r²SCAN": {"forms": 2, "paths": 4, "further_tops_looked_at": 2}}, "forms": [{"form": "A", "F": {"neighbours_A": {"Ru": [1.93, 1.98, 1.98, 1.98]}, "next_atom_beyond_those_A": 2.79, "Voronoi_volume_A3": 10.5, "Bader_charge_e": -0.7}, "over_the_lowest_form_eV": {"r²SCAN": 0.0}}, {"form": "B", "F": {"neighbours_A": {"Ru": [1.99, 1.99, 1.99, 2.31, 2.32, 2.32]}, "next_atom_beyond_those_A": 3.18, "Voronoi_volume_A3": 9.8, "Bader_charge_e": -0.73}, "over_the_lowest_form_eV": {"r²SCAN": 0.23}}], "lowest_form_over_the_lowest_state_of_F_here_eV": {"r²SCAN": 1.39, "PBEsol": 1.48, "RPBE": 1.5}, "main_hops": [{"hop": 1, "between_forms": ["B", "B"], "atoms_that_move_A": [["F", 2.13]], "F_at_the_top": {"neighbours_A": {"Ru": [1.89, 1.89, 1.89]}, "next_atom_beyond_those_A": 2.69, "Voronoi_volume_A3": 10.0, "Bader_charge_e": -0.7}, "top_over_its_two_ends_eV": {"r²SCAN": [0.32, 0.32]}, "top_over_the_lowest_form_eV": {"r²SCAN": 0.55}}], "lowest_route_in_any_direction": {"hops_in_a_repeat": 2, "repeat_A": 4.26, "highest_hop": 1, "migration_barrier_eV": {"r²SCAN": 0.55, "PBEsol": 0.45, "RPBE": 0.44}}}], "at_the_boundary": [{"defect": "F on a site", "searched": {"PET-MAD": {"starts": 36, "forms": 19}, "r²SCAN": {"forms": 4}}, "forms": [{"form": "A", "F": {"height_A": 0.76, "neighbours_A": {"Ru": [2.09, 2.17, 2.24]}, "next_atom_beyond_those_A": 2.7, "Voronoi_volume_A3": 14.2, "from_the_nearest_Ru_site_A": 0.88, "Bader_charge_e": -0.71}, "over_the_lowest_form_eV": {"r²SCAN": 0.0}}], "lowest_form_over_the_lowest_state_of_F_here_eV": {"r²SCAN": 0.0, "PBEsol": 0.0, "RPBE": 0.0}}, {"defect": "F in place of Ru, with one Ru vacancy", "searched": {"PET-MAD": {"starts": 292, "forms": 212, "paths": 840}, "r²SCAN": {"forms": 15, "paths": 9, "further_tops_looked_at": 28}}, "forms": [{"form": "A", "F": {"height_A": 0.95, "neighbours_A": {"Ru": [2.09, 2.21, 2.23]}, "next_atom_beyond_those_A": 2.91, "Voronoi_volume_A3": 16.1, "from_the_nearest_Ru_site_A": 1.31, "Bader_charge_e": -0.72}, "emptiest_Ru_site_before_it_was_emptied": {"height_A": 1.34, "neighbours_A": {"Ru": [2.33, 2.57, 2.59, 2.59, 2.59, 2.6, 2.64, 2.67, 2.72, 2.83]}, "next_atom_beyond_those_A": 3.66, "Voronoi_volume_A3": 13.8}, "nearest_atom_to_that_site_now_A": 1.42, "F_to_that_A": 1.42, "over_the_lowest_form_eV": {"r²SCAN": 0.0}}, {"form": "B", "F": {"height_A": 0.54, "neighbours_A": {"Ru": [2.12, 2.16, 2.23]}, "next_atom_beyond_those_A": 2.82, "Voronoi_volume_A3": 16.3, "from_the_nearest_Ru_site_A": 1.21, "Bader_charge_e": -0.72, "moment_muB": 0.0}, "emptiest_Ru_site_before_it_was_emptied": {"height_A": 0.91, "neighbours_A": {"Ru": [2.33, 2.6, 2.62, 2.63, 2.65, 2.65, 2.66, 2.7, 2.71, 2.79]}, "next_atom_beyond_those_A": 3.33, "Voronoi_volume_A3": 14.2}, "nearest_atom_to_that_site_now_A": 2.15, "F_to_that_A": 2.57, "over_the_lowest_form_eV": {"r²SCAN": 0.66}}, {"form": "C", "F": {"height_A": 0.39, "neighbours_A": {"Ru": [2.1, 2.22, 2.32]}, "next_atom_beyond_those_A": 3.02, "Voronoi_volume_A3": 18.1, "from_the_nearest_Ru_site_A": 1.2, "Bader_charge_e": -0.72}, "emptiest_Ru_site_before_it_was_emptied": {"height_A": 0.22, "neighbours_A": {"Ru": [2.56, 2.6, 2.61, 2.73, 2.76, 2.77, 2.79, 2.79, 2.83, 2.87, 2.87, 2.91]}, "next_atom_beyond_those_A": 3.67, "Voronoi_volume_A3": 14.9}, "nearest_atom_to_that_site_now_A": 1.68, "F_to_that_A": 1.68, "over_the_lowest_form_eV": {"r²SCAN": 1.38}}], "lowest_form_over_the_lowest_state_of_F_here_eV": {"r²SCAN": 0.76, "PBEsol": 0.91, "RPBE": 0.67}, "main_hops": [{"hop": 1, "between_forms": ["C", "B"], "atoms_that_move_A": [["Ru", 2.51], ["Ru", 2.45], ["F", 1.87]], "F_at_the_top": {"height_A": 0.56, "neighbours_A": {"Ru": [2.12, 2.18, 2.44]}, "next_atom_beyond_those_A": 2.83, "Voronoi_volume_A3": 16.3, "Bader_charge_e": -0.72, "moment_muB": 0.0}, "top_over_its_two_ends_eV": {"r²SCAN": [0.7, 1.41]}, "top_over_the_lowest_form_eV": {"r²SCAN": 2.07}}], "lowest_route_along_[-12-1-3]": {"highest_hop": 1, "migration_barrier_eV": {"r²SCAN": 2.07, "PBEsol": 2.2, "RPBE": 1.89}}, "lowest_route_along_the_normal_to_[-12-1-3]": {"highest_hop": 1, "migration_barrier_eV": {"r²SCAN": 2.07, "PBEsol": 2.2, "RPBE": 1.89}}}, {"defect": "F as an interstitial", "searched": {"PET-MAD": {"starts": 134, "forms": 40, "paths": 237}, "r²SCAN": {"forms": 8, "paths": 9, "further_tops_looked_at": 18}}, "forms": [{"form": "A", "F": {"height_A": 0.54, "neighbours_A": {"Ru": [2.13, 2.16, 2.19, 2.3]}, "next_atom_beyond_those_A": 2.62, "Voronoi_volume_A3": 13.2, "Bader_charge_e": -0.71}, "host_atoms_well_off_their_sites": 1, "over_the_lowest_form_eV": {"r²SCAN": 0.0}}, {"form": "B", "F": {"height_A": 0.44, "neighbours_A": {"Ru": [2.06, 2.13, 2.13]}, "next_atom_beyond_those_A": 2.39, "Voronoi_volume_A3": 12.2, "Bader_charge_e": -0.71}, "over_the_lowest_form_eV": {"r²SCAN": 0.06}}, {"form": "C", "F": {"height_A": 0.44, "neighbours_A": {"Ru": [2.07, 2.13, 2.14]}, "next_atom_beyond_those_A": 2.38, "Voronoi_volume_A3": 12.1, "Bader_charge_e": -0.71}, "over_the_lowest_form_eV": {"r²SCAN": 0.06}}, {"form": "D", "F": {"height_A": 0.01, "neighbours_A": {"Ru": [2.07, 2.07, 2.13, 2.21]}, "next_atom_beyond_those_A": 2.66, "Voronoi_volume_A3": 12.0, "Bader_charge_e": -0.72}, "over_the_lowest_form_eV": {"r²SCAN": 0.21}}, {"form": "E", "F": {"height_A": 0.7, "neighbours_A": {"Ru": [2.03, 2.07, 2.12]}, "next_atom_beyond_those_A": 2.48, "Voronoi_volume_A3": 11.9, "Bader_charge_e": -0.71}, "over_the_lowest_form_eV": {"r²SCAN": 1.0}}, {"form": "F", "F": {"height_A": 0.73, "neighbours_A": {"Ru": [2.18, 2.19, 2.22, 2.39]}, "next_atom_beyond_those_A": 2.65, "Voronoi_volume_A3": 13.0, "Bader_charge_e": -0.72}, "host_atoms_well_off_their_sites": 1, "over_the_lowest_form_eV": {"r²SCAN": 1.1}}], "lowest_form_over_the_lowest_state_of_F_here_eV": {"r²SCAN": 0.21, "PBEsol": 0.17, "RPBE": 0.21}, "main_hops": [{"hop": 1, "between_forms": ["A", "C"], "atoms_that_move_A": [["Ru", 0.64]], "Ru_at_the_top": {"height_A": 0.51, "neighbours_A": {"F": [2.06], "Ru": [2.46, 2.51, 2.58, 2.68, 2.73]}, "next_atom_beyond_those_A": 2.84, "Voronoi_volume_A3": 13.6, "Bader_charge_e": 0.2}, "top_over_its_two_ends_eV": {"r²SCAN": [0.06, -0.01]}, "top_over_the_lowest_form_eV": {"r²SCAN": 0.06}}, {"hop": 2, "between_forms": ["A", "B"], "atoms_that_move_A": [["Ru", 0.62]], "Ru_at_the_top": {"height_A": 0.54, "neighbours_A": {"F": [2.06], "Ru": [2.47, 2.5, 2.62, 2.67, 2.71, 2.82]}, "next_atom_beyond_those_A": 2.86, "Voronoi_volume_A3": 13.7, "Bader_charge_e": 0.19}, "top": "Its higher end, as no barrier was found between the two.", "top_over_its_two_ends_eV": {"r²SCAN": [0.06, 0.0]}, "top_over_the_lowest_form_eV": {"r²SCAN": 0.06}}, {"hop": 3, "between_forms": ["D", "B"], "atoms_that_move_A": [["F", 1.94]], "F_at_the_top": {"height_A": 0.09, "neighbours_A": {"Ru": [2.04, 2.13, 2.21, 2.38, 2.58, 2.62, 2.63, 2.65]}, "next_atom_beyond_those_A": 2.98, "Voronoi_volume_A3": 11.5, "Bader_charge_e": -0.72}, "top_over_its_two_ends_eV": {"r²SCAN": [0.25, 0.4]}, "top_over_the_lowest_form_eV": {"r²SCAN": 0.46}}, {"hop": 4, "between_forms": ["D", "C"], "atoms_that_move_A": [["F", 3.41]], "F_at_the_top": {"height_A": 0.14, "neighbours_A": {"Ru": [1.98, 2.11, 2.16, 2.28, 2.55]}, "next_atom_beyond_those_A": 2.9, "Voronoi_volume_A3": 12.3, "Bader_charge_e": -0.72}, "top_over_its_two_ends_eV": {"r²SCAN": [0.28, 0.43]}, "top_over_the_lowest_form_eV": {"r²SCAN": 0.49}}, {"hop": 5, "between_forms": ["F", "E"], "atoms_that_move_A": [["F", 1.35], ["Ru", 1.16]], "F_at_the_top": {"height_A": 0.61, "neighbours_A": {"Ru": [2.08, 2.14, 2.23, 2.37]}, "next_atom_beyond_those_A": 2.74, "Voronoi_volume_A3": 12.3, "Bader_charge_e": -0.72}, "top_over_its_two_ends_eV": {"r²SCAN": [0.23, 0.33]}, "top_over_the_lowest_form_eV": {"r²SCAN": 1.33}}, {"hop": 6, "between_forms": ["E", "D"], "atoms_that_move_A": [["F", 2.63]], "F_at_the_top": {"height_A": 0.49, "neighbours_A": {"Ru": [2.04, 2.08, 2.09]}, "next_atom_beyond_those_A": 2.52, "Voronoi_volume_A3": 12.4, "Bader_charge_e": -0.73}, "top_over_its_two_ends_eV": {"r²SCAN": [0.34, 1.13]}, "top_over_the_lowest_form_eV": {"r²SCAN": 1.34}}, {"hop": 7, "between_forms": ["F", "B"], "atoms_that_move_A": [["F", 3.25], ["Ru", 1.58]], "F_at_the_top": {"height_A": 0.38, "neighbours_A": {"Ru": [2.11, 2.14, 2.16, 2.32, 2.33]}, "next_atom_beyond_those_A": 3.01, "Voronoi_volume_A3": 12.6, "Bader_charge_e": -0.72}, "top_over_its_two_ends_eV": {"r²SCAN": [0.44, 1.48]}, "top_over_the_lowest_form_eV": {"r²SCAN": 1.54}}], "lowest_route_along_[-12-1-3]": {"hops_in_a_repeat": 4, "repeat_A": {"[-12-1-3]": 5.05, "normal to [-12-1-3]": 0.0}, "highest_hop": 4, "migration_barrier_eV": {"r²SCAN": 0.49, "PBEsol": 0.49, "RPBE": 0.5}}, "lowest_route_along_the_normal_to_[-12-1-3]": {"hops_in_a_repeat": 4, "repeat_A": {"[-12-1-3]": 1.43, "normal to [-12-1-3]": 6.17}, "highest_hop": 7, "migration_barrier_eV": {"r²SCAN": 1.54, "PBEsol": 1.58, "RPBE": 1.45}}}], "result": {"in the perfect crystal": {"carried_in_r²SCAN_by": "F as an interstitial", "activation_energy_eV": {"r²SCAN": 1.94, "PBEsol": 1.92, "RPBE": 1.95}}, "along [-12-1-3]": {"carried_in_r²SCAN_by": "F as an interstitial", "activation_energy_eV": {"r²SCAN": 0.7, "PBEsol": 0.66, "RPBE": 0.71}}, "along the normal to [-12-1-3]": {"carried_in_r²SCAN_by": "F as an interstitial", "activation_energy_eV": {"r²SCAN": 1.75, "PBEsol": 1.75, "RPBE": 1.66}}, "segregation_energy_eV_negative_if_bound": {"r²SCAN": -2.18, "PBEsol": -2.24, "RPBE": -2.03}, "easiest_top_over_the_lowest_state_in_the_perfect_crystal_eV": {"r²SCAN": -1.47, "PBEsol": -1.58, "RPBE": -1.32}, "easiest_direction_less_the_perfect_crystal_eV": {"r²SCAN": -1.24, "PBEsol": -1.27, "RPBE": -1.24}, "agreement": "The methods agree on the sign. In r²SCAN, PBEsol and RPBE the activation energy is lower along the boundary. They span 0.03 eV, or 2% of the largest.", "with_the_segregation_energy_counted": {"about": "That difference plus the segregation energy is the change in the activation energy of the flux of F, while it's dilute and in equilibrium with the perfect crystal. A strongly bound one soon fills its sites, and then gains less.", "easiest_direction_less_the_perfect_crystal_eV": {"r²SCAN": -3.41, "PBEsol": -3.51, "RPBE": -3.27}, "agreement": "The methods agree on the sign. In r²SCAN, PBEsol and RPBE that flux has a lower activation energy along the boundary. They span 0.24 eV, or 7% of the largest."}, "log10_rates": {"about": "The common logarithm of (kT/h) exp(−E/kT), per second, with that activation energy as E. The prefactor is assumed, and entropies and correlation are left out, so it may be off by a few powers of ten.", "at_100_C": {"easiest direction": {"r²SCAN": 3.4, "PBEsol": 4.0, "RPBE": 3.3, "spread": 0.7}, "perfect crystal": {"r²SCAN": -13.3, "PBEsol": -13.0, "RPBE": -13.4, "spread": 0.4}}, "at_400_C": {"easiest direction": {"r²SCAN": 7.9, "PBEsol": 8.2, "RPBE": 7.8, "spread": 0.4}, "perfect crystal": {"r²SCAN": -1.4, "PBEsol": -1.2, "RPBE": -1.5, "spread": 0.3}}}}, "structures": {"of": "F as an interstitial, at the boundary, relaxed in r²SCAN", "cell_A": [[8.6692, 6.1701, 0.0], [-6.474, 6.1701, 0.0], [0.0, 0.0, 24.8674]], "boundary_at_z_A": 12.43, "symbols": "Ru Ru Ru Ru Ru Ru Ru Ru Ru Ru Ru Ru Ru Ru Ru Ru Ru Ru Ru Ru Ru Ru Ru Ru Ru Ru Ru Ru Ru Ru Ru Ru Ru Ru Ru Ru Ru Ru Ru Ru Ru Ru Ru Ru Ru Ru Ru Ru Ru Ru Ru Ru Ru Ru Ru Ru Ru Ru Ru Ru Ru Ru Ru Ru Ru Ru Ru Ru Ru Ru Ru Ru Ru Ru Ru Ru Ru Ru Ru Ru Ru Ru Ru Ru Ru Ru Ru Ru Ru Ru Ru Ru Ru Ru Ru Ru Ru Ru Ru Ru Ru Ru Ru Ru Ru Ru Ru Ru Ru Ru Ru Ru Ru Ru Ru Ru Ru Ru Ru Ru Ru Ru Ru Ru Ru Ru Ru Ru Ru Ru Ru Ru Ru Ru Ru Ru Ru Ru Ru Ru Ru Ru Ru Ru Ru Ru Ru Ru Ru Ru Ru Ru Ru Ru Ru Ru Ru Ru Ru Ru Ru Ru Ru Ru Ru Ru Ru Ru F", "lowest_form_A": [[4.06, 0.1, 0.57], [3.13, 2.56, 0.91], [-0.53, 4.72, 1.59], [0.55, 2.3, 1.69], [1.62, 5.29, 23.46], [2.69, 2.96, 23.52], [0.23, 3.25, 24.3], [1.37, 0.72, 24.65], [2.63, 6.27, 0.57], [1.7, 8.73, 0.91], [-1.96, 10.88, 1.59], [-0.88, 8.47, 1.69], [0.19, 11.46, 23.46], [1.26, 9.12, 23.52], [-1.19, 9.42, 24.3], [-0.06, 6.89, 24.65], [7.68, 6.27, 0.57], [6.75, 8.73, 0.91], [3.09, 10.88, 1.59], [4.17, 8.47, 1.69], [5.24, 11.46, 23.46], [6.31, 9.12, 23.52], [3.86, 9.42, 24.3], [4.99, 6.89, 24.65], [2.03, 4.42, 2.4], [2.35, 0.63, 2.5], [4.88, 0.37, 3.25], [3.8, 2.77, 3.47], [1.27, 2.48, 4.15], [0.18, 4.88, 4.25], [2.7, 4.6, 4.98], [3.06, 0.82, 5.12], [0.53, 0.54, 5.84], [-0.55, 2.96, 6.01], [1.98, 2.65, 6.72], [0.9, 5.07, 6.87], [3.42, 4.78, 7.62], [3.79, 1.02, 7.74], [1.25, 0.72, 8.45], [0.17, 3.13, 8.58], [2.71, 2.84, 9.28], [1.59, 5.23, 9.51], [-0.94, 4.94, 10.24], [4.5, 1.15, 10.32], [1.98, 0.92, 11.0], [0.92, 3.29, 11.06], [3.4, 2.94, 11.85], [2.26, 5.46, 12.22], [-0.38, 6.05, 13.04], [0.56, 3.62, 13.37], [4.16, 1.42, 14.05], [3.1, 3.85, 14.13], [1.63, 1.75, 14.94], [1.3, 5.52, 14.99], [-1.24, 5.79, 15.74], [-0.16, 3.39, 15.97], [2.36, 3.64, 16.61], [3.46, 1.26, 16.71], [0.95, 1.56, 17.46], [0.58, 5.34, 17.6], [3.09, 5.63, 18.32], [4.17, 3.21, 18.47], [1.64, 3.52, 19.19], [2.73, 1.11, 19.34], [0.2, 1.4, 20.09], [-0.18, 5.18, 20.21], [2.35, 5.48, 20.93], [3.44, 3.06, 21.04], [0.89, 3.36, 21.73], [2.02, 0.98, 21.98], [4.55, 1.27, 22.71], [-0.88, 5.05, 22.81], [0.6, 10.59, 2.39], [0.92, 6.8, 2.5], [3.45, 6.54, 3.25], [2.37, 8.94, 3.46], [-0.16, 8.65, 4.15], [-1.25, 11.05, 4.25], [1.27, 10.76, 4.97], [1.63, 6.99, 5.13], [-0.9, 6.7, 5.85], [-1.97, 9.13, 6.01], [0.55, 8.82, 6.72], [-0.54, 11.24, 6.87], [1.98, 10.96, 7.57], [2.36, 7.18, 7.74], [-0.16, 6.88, 8.46], [-1.26, 9.3, 8.59], [1.29, 9.01, 9.26], [0.14, 11.4, 9.51], [-2.37, 11.11, 10.25], [3.05, 7.33, 10.33], [0.54, 7.07, 11.04], [-0.49, 9.43, 11.06], [2.02, 9.18, 11.84], [0.79, 11.55, 12.17], [-1.84, 12.22, 13.04], [-0.92, 9.72, 13.36], [2.73, 7.57, 14.08], [1.62, 10.0, 14.13], [0.18, 7.88, 14.86], [-0.13, 11.63, 14.98], [-2.67, 11.93, 15.74], [-1.58, 9.54, 15.94], [0.94, 9.84, 16.62], [2.03, 7.44, 16.71], [-0.49, 7.74, 17.46], [-0.85, 11.5, 17.6], [1.68, 11.8, 18.31], [2.75, 9.38, 18.47], [0.22, 9.7, 19.19], [1.3, 7.28, 19.34], [-1.23, 7.57, 20.08], [-1.6, 11.35, 20.21], [0.93, 11.64, 20.93], [2.01, 9.23, 21.04], [-0.54, 9.53, 21.73], [0.6, 7.15, 21.98], [3.12, 7.44, 22.71], [-2.31, 11.22, 22.81], [5.65, 10.59, 2.39], [5.97, 6.8, 2.5], [8.5, 6.54, 3.25], [7.42, 8.94, 3.47], [4.89, 8.65, 4.15], [3.8, 11.05, 4.24], [6.32, 10.77, 4.98], [6.68, 6.99, 5.13], [4.15, 6.71, 5.85], [3.07, 9.12, 6.0], [5.6, 8.82, 6.72], [4.51, 11.24, 6.86], [7.04, 10.95, 7.61], [7.41, 7.18, 7.74], [4.87, 6.89, 8.47], [3.78, 9.3, 8.55], [6.31, 9.02, 9.27], [5.21, 11.42, 9.47], [2.64, 11.14, 10.15], [8.08, 7.35, 10.32], [5.58, 7.12, 11.06], [4.47, 9.54, 11.0], [6.95, 9.13, 11.87], [5.94, 11.67, 12.15], [3.31, 11.3, 12.72], [4.58, 9.32, 13.35], [7.73, 7.63, 14.06], [6.83, 10.07, 14.15], [5.28, 7.77, 15.01], [4.91, 11.61, 14.93], [2.38, 11.93, 15.7], [3.47, 9.53, 15.9], [5.99, 9.85, 16.6], [7.1, 7.44, 16.76], [4.55, 7.74, 17.5], [4.2, 11.5, 17.57], [6.71, 11.8, 18.31], [7.8, 9.38, 18.48], [5.26, 9.7, 19.18], [6.35, 7.28, 19.35], [3.81, 7.57, 20.09], [3.45, 11.34, 20.2], [5.98, 11.64, 20.93], [7.06, 9.23, 21.05], [4.51, 9.53, 21.73], [5.64, 7.15, 21.98], [8.17, 7.44, 22.71], [2.74, 11.22, 22.8], [1.04, 1.07, 12.97]], "top_of_the_easiest_route_A": [[4.06, 0.1, 0.57], [3.13, 2.56, 0.91], [-0.53, 4.72, 1.59], [0.55, 2.3, 1.69], [1.62, 5.29, 23.46], [2.69, 2.96, 23.52], [0.23, 3.25, 24.3], [1.37, 0.72, 24.65], [2.63, 6.27, 0.57], [1.7, 8.73, 0.91], [-1.96, 10.88, 1.59], [-0.88, 8.47, 1.69], [0.19, 11.46, 23.46], [1.26, 9.12, 23.52], [-1.19, 9.42, 24.3], [-0.06, 6.89, 24.65], [7.68, 6.27, 0.57], [6.75, 8.73, 0.91], [3.09, 10.88, 1.59], [4.17, 8.47, 1.69], [5.24, 11.46, 23.46], [6.31, 9.12, 23.52], [3.86, 9.42, 24.3], [4.99, 6.89, 24.65], [2.03, 4.42, 2.39], [2.35, 0.62, 2.5], [4.88, 0.36, 3.25], [3.79, 2.76, 3.47], [1.26, 2.47, 4.15], [0.17, 4.87, 4.24], [2.69, 4.58, 4.98], [3.05, 0.81, 5.12], [0.52, 0.52, 5.83], [-0.55, 2.94, 6.0], [1.97, 2.63, 6.71], [0.9, 5.05, 6.87], [3.42, 4.77, 7.61], [3.78, 0.99, 7.73], [1.25, 0.69, 8.45], [0.15, 3.11, 8.57], [2.69, 2.82, 9.23], [1.56, 5.21, 9.51], [-0.95, 4.9, 10.23], [4.49, 1.15, 10.24], [1.91, 0.88, 10.95], [0.88, 3.25, 11.07], [3.39, 3.17, 11.75], [2.21, 5.52, 12.24], [-0.41, 6.01, 13.07], [0.56, 3.57, 13.36], [4.28, 1.47, 14.36], [3.1, 3.88, 14.13], [1.62, 1.75, 14.89], [1.3, 5.53, 14.98], [-1.22, 5.78, 15.77], [-0.15, 3.4, 15.94], [2.37, 3.7, 16.62], [3.46, 1.28, 16.78], [0.94, 1.58, 17.46], [0.58, 5.36, 17.61], [3.11, 5.65, 18.32], [4.18, 3.24, 18.49], [1.65, 3.54, 19.19], [2.72, 1.12, 19.36], [0.2, 1.41, 20.09], [-0.17, 5.19, 20.22], [2.36, 5.49, 20.93], [3.44, 3.07, 21.05], [0.89, 3.37, 21.73], [2.02, 0.99, 21.98], [4.55, 1.27, 22.72], [-0.88, 5.06, 22.81], [0.6, 10.58, 2.39], [0.92, 6.79, 2.5], [3.45, 6.53, 3.25], [2.37, 8.93, 3.47], [-0.16, 8.64, 4.15], [-1.25, 11.04, 4.24], [1.27, 10.75, 4.98], [1.63, 6.98, 5.12], [-0.9, 6.69, 5.84], [-1.98, 9.11, 6.0], [0.55, 8.8, 6.72], [-0.53, 11.22, 6.86], [1.99, 10.93, 7.61], [2.36, 7.16, 7.74], [-0.17, 6.86, 8.45], [-1.27, 9.28, 8.58], [1.28, 8.98, 9.26], [0.16, 11.38, 9.5], [-2.37, 11.12, 10.22], [3.03, 7.3, 10.32], [0.5, 7.07, 11.04], [-0.5, 9.43, 11.07], [1.95, 9.1, 11.86], [0.79, 11.63, 12.21], [-1.84, 12.19, 13.03], [-0.89, 9.74, 13.37], [2.77, 7.62, 14.04], [1.69, 10.03, 14.13], [0.26, 7.92, 14.89], [-0.13, 11.7, 14.96], [-2.66, 11.97, 15.72], [-1.57, 9.58, 15.94], [0.95, 9.87, 16.62], [2.05, 7.47, 16.73], [-0.47, 7.76, 17.47], [-0.84, 11.54, 17.6], [1.68, 11.82, 18.31], [2.75, 9.4, 18.48], [0.22, 9.72, 19.19], [1.3, 7.3, 19.34], [-1.23, 7.58, 20.09], [-1.6, 11.36, 20.21], [0.93, 11.66, 20.93], [2.02, 9.24, 21.05], [-0.54, 9.54, 21.73], [0.6, 7.16, 21.98], [3.13, 7.44, 22.71], [-2.31, 11.23, 22.81], [5.65, 10.58, 2.39], [5.97, 6.79, 2.5], [8.5, 6.53, 3.25], [7.41, 8.93, 3.47], [4.88, 8.64, 4.15], [3.79, 11.04, 4.24], [6.32, 10.75, 4.98], [6.67, 6.98, 5.12], [4.15, 6.69, 5.84], [3.07, 9.11, 6.0], [5.6, 8.8, 6.72], [4.51, 11.22, 6.86], [7.04, 10.93, 7.6], [7.41, 7.16, 7.74], [4.88, 6.88, 8.44], [3.78, 9.28, 8.58], [6.33, 8.98, 9.26], [5.2, 11.36, 9.48], [2.68, 11.09, 10.25], [8.09, 7.29, 10.33], [5.57, 7.06, 11.01], [4.53, 9.41, 11.06], [6.97, 9.06, 11.88], [5.85, 11.47, 12.13], [3.17, 12.17, 13.01], [4.16, 9.75, 13.37], [7.81, 7.61, 14.04], [6.75, 10.04, 14.13], [5.25, 7.91, 14.85], [4.91, 11.7, 14.98], [2.38, 11.97, 15.71], [3.47, 9.57, 15.93], [6.0, 9.86, 16.6], [7.08, 7.46, 16.71], [4.56, 7.76, 17.45], [4.2, 11.53, 17.59], [6.72, 11.81, 18.34], [7.8, 9.4, 18.48], [5.26, 9.71, 19.19], [6.35, 7.3, 19.33], [3.82, 7.58, 20.08], [3.45, 11.36, 20.21], [5.98, 11.65, 20.94], [7.06, 9.24, 21.05], [4.51, 9.54, 21.73], [5.64, 7.16, 21.98], [8.17, 7.44, 22.71], [2.74, 11.23, 22.81], [3.47, 1.24, 12.58]]}, "notes_on_the_results": {"doubts": ["For F in place of Ru, with one Ru vacancy, at the boundary: its highest hop along [-12-1-3] moves 3 atoms at once, by 6.8 Å in all, in a cell only 8.9 Å wide, so its barrier may depend on that width.", "For F in place of Ru, with one Ru vacancy, at the boundary: its highest hop along the normal to [-12-1-3] moves 3 atoms at once, by 6.8 Å in all, in a cell only 8.9 Å wide, so its barrier may depend on that width."]}, "run_times": ["search for forms and paths on the learned potential PET-MAD, 28 runs (95 to 169 atoms): 2 to 1,914 s each on 8 vCPUs (AMD EPYC, Intel Xeon).", "search for forms and paths on the learned potential PET-MAD, 2 runs (167 to 169 atoms): 1,940 to 3,490 s each on 16 vCPUs (Intel Xeon).", "force constants on the learned potential PET-MAD, from which DFT's optimiser starts, 22 runs (167 to 169 atoms): 45 to 222 s each on 8 vCPUs (AMD EPYC, Intel Xeon).", "r²SCAN relaxations of forms, paths and saddles in the DFT code, 30 runs (167 to 169 atoms): 13 to 232 s each on one H100.", "r²SCAN single point, with a search for lower electronic states, in the DFT code, 23 runs (96 to 169 atoms): 33 to 127 s each on one H100.", "PBEsol stresses of the perfect crystal, for its lattice, in the DFT code (2 atoms): 13 s on 16 vCPUs (AMD EPYC).", "PBEsol single point, with a search for lower electronic states, in the DFT code, 8 runs (167 to 169 atoms): 35 to 41 s each on one H100.", "RPBE stresses of the perfect crystal, for its lattice, in the DFT code (2 atoms): 13 s on 16 vCPUs (AMD EPYC).", "RPBE single point, with a search for lower electronic states, in the DFT code, 8 runs (167 to 169 atoms): 32 to 39 s each on one H100.", "r²SCAN relaxations of forms, paths and saddles in the DFT code, 8 runs (96 to 97 atoms): 221 to 1,678 s each on 8 vCPUs (AMD EPYC 9755, Intel Xeon).", "PBEsol single point, with a search for lower electronic states, in the DFT code, 4 runs (96 to 97 atoms): 311 to 858 s each on 8 vCPUs (AMD EPYC, AMD EPYC 9755).", "RPBE single point, with a search for lower electronic states, in the DFT code, 4 runs (96 to 97 atoms): 413 to 688 s each on 8 vCPUs (AMD EPYC, AMD EPYC 9755)."]}